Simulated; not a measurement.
{"formula": "Sc2MgZn3", "space_group": "P-3m1", "property": "surface energy and work function", "of": {"face": "(1 0 -1 2)", "termination": "Sc2MgZn3, with Sc2MgZn3 at 2.33 Å beneath it as cut"}, "method": {"name": "r²SCAN on a slab", "program": "dft", "known_error": "In our r²SCAN tests, work functions were 0.2 eV too low on average and up to 0.7 (37 faces of 16 crystals), and five elements' mean surface energies within 21% of measurement; compounds' are untested."}, "notes": ["The surface stress is rough: in our test on one face of a metal, it went from 0.8 to 1.9 N/m with the mesh and the thickness.", "The cut breaks 17.4 Sc–Zn (2.79 to 2.89 Å), 8.7 Mg–Zn (2.87 to 2.88 Å), 8.7 Sc–Mg (3.23 Å), 8.7 Zn–Zn (3.25 Å) and 4.4 Sc–Sc (3.42 Å) bonds per nm², for the two new faces together.", "The slab is bare and stoichiometric. A learned potential (PET-OMat) chose its cut and starting positions, from which r²SCAN relaxed it. A reconstruction may have been missed, and no other thickness was tried."], "structure": {"cell": {"a": 4.649, "c": 5.731}, "sites": [["Sc", "2d", "1/3", "2/3", 0.3147], ["Mg", "1a", 0, 0, 0], ["Zn", "1b", 0, 0, 0.5], ["Zn", "2d", "1/3", "2/3", 0.8184]], "relaxed_in": "r²SCAN", "starting_structure": "a guess, made by putting other elements into another crystal's structure, and relaxing or resizing it with learned potentials", "slab": {"atoms": 30, "thickness_A": 11.7, "surface_cell": {"a": 4.65, "b": 9.88, "gamma": 90.0}}}, "values": {"surface_energy_J_per_m2": 1.33, "work_function_eV": 3.89, "tensile_surface_stress_averaged_over_directions_N_per_m": 1.0, "outer_atoms_move_out_from_slab_middle_A": {"Sc": 0.01, "Zn": -0.04, "Mg": 0.05}}, "ground_state": {"method": "r²SCAN", "program": "dft", "energy_above_hull_meV_per_atom": 9, "magnetic_order": "none"}, "run_times": {"this_property": ["The learned potential PET-OMat, first guess at the structure, which DFT may not use (6 atoms): 7 s on 4 vCPUs (AMD EPYC).", "The learned potential PET-OMat, screening and relaxations of candidate slabs, 3 runs (at most 112 atoms): from 29 s (1 face) to 2.8 min (14 faces) on 16 vCPUs (AMD EPYC), summing to 3.8 min.", "r²SCAN relaxation in a fixed cell, 5 runs (cell with vacuum): from 28 s (18 atoms, 64 k-points, 4 steps) to 1.7 min (48 atoms, 28 k-points, 5 steps) on 16 vCPUs (Intel Xeon), summing to 5.7 min.", "r²SCAN single point, 7 runs: from 19 s (18 atoms, 144 k-points, cell with vacuum) to 93 s (36 atoms, 84 k-points, cell with vacuum) on 16 vCPUs, summing to 6.5 min.", "r²SCAN single point, 3 runs (6 atoms): from 22 s (12×12×12 k-mesh) to 1.7 min (2,040 k-points) on 4 vCPUs (Intel Xeon), summing to 3.7 min.", "Together these used 4.5 vCPU-hours.", "These runs were for 5 cuts of its faces together."]}}